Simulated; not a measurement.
{"formula": "Cs2PuI2Cl4", "space_group": "C2/m", "property": "magnetic ground state among collinear orders", "method": {"name": "r²SCAN+U (U = 1 eV on Pu)", "program": "dft", "known_error": "Our tests don't give its error for the magnetic order of a compound of Np or Pu, and it can choose the wrong order, or give one to a crystal that really has none."}, "notes": ["The moments are spins alone, and a site's is that within a sphere whose radius is about 0.4 of its atom's shortest bond.", "The values with spin–orbit coupling rest on a further run, with no atom moved and the spins started along c. All the others leave it out. A small change in an actinide's spin doesn't show that the coupling matters little.", "The moments on plutonium are the spins alone, without the orbital moment, which opposes the spin and is usually as large or larger. The real moments on plutonium, and their order, may be quite different, or they may vanish."], "caution": "Some of these results are doubtful; see the notes after them.", "values": {"magnetic_order": "antiferromagnetic", "kind_of_order_is_decided_in_this_method": true, "net_moment_μB_per_formula_unit": 0.0, "site_moments_μB": {"Pu": [3.95, -3.95], "I": [0.05, -0.05]}, "with_spin_orbit": {"sizes_of_spin_moments_μB": {"Pu": 3.74}}, "without_it_on_the_same_k_points": {"sizes_of_spin_moments_μB": {"Pu": 3.95}}, "list_of_orders": [{"order": "the ground state's order (spins opposed in all of the Pu–Pu pairs at 7.84 Å and none at 8.01 Å)", "energy_meV_per_magnetic_atom": -1.6}, {"order": "spins opposed in all of the Pu–Pu pairs at 7.84 Å and all at 8.01 Å", "energy_meV_per_magnetic_atom": -1.1}, {"order": "spins opposed in half of the Pu–Pu pairs at 7.84 Å and half at 8.01 Å", "energy_meV_per_magnetic_atom": -0.5}, {"order": "parallel spins", "energy_meV_per_magnetic_atom": 0}]}, "structure": {"cell": {"a": 13.492, "b": 7.99, "c": 8.072, "beta": 125.04}, "sites": [["Cs", "4i", 0.2449, 0, 0.718], ["Pu", "2a", 0, 0, 0], ["I", "4i", 0.2716, 0, 0.2339], ["Cl", "8j", 0.022, 0.2261, 0.2511]], "relaxed_in": "r²SCAN+U (U = 1 eV on Pu)", "starting_structure": "a calculated one, made by putting other elements into a structure from the Materials Project or the Crystallography Open Database and relaxing it with the learned potential PET-OMat"}, "ground_state": {"method": "r²SCAN+U", "program": "dft", "energy_above_hull_meV_per_atom": 40}, "notes_on_the_results": {"notes": ["By their coarse meshes of k-points, the list's energies can be several meV off.", "Spins are opposed in all of the Pu–Pu pairs at 7.84 Å and in none at 7.99 Å. With its spins parallel, the net moment is 4.00 μB per formula unit, which counts the spin outside the spheres too.", "This is the lowest state found from five collinear starts. The list's distances and energies, per Pu, are from rougher runs with fewer k-points, on the structure relaxed from parallel spins. With the full k-points, and relaxed only where that promised a gain, this state lies 1.6 meV per Pu below parallel spins. Relaxing this order promised next to no gain, so its structure is the one to which the parallel start relaxed. The list leaves out further states, from +0.6 up.", "The electrons with a U may settle in several states, and this is the lowest that a search found in this cell."]}}